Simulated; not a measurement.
{"formula": "La2Mg15Zn2", "space_group": "R-3m", "property": "orbital make-up of the electronic states", "method": {"name": "r²SCAN, with Löwdin's projections of the states", "program": "our DFT code", "known_error": "In our tests on 61 crystals, our DFT code and VASP agreed within 0.05 eV on a centre and 1 point on a share nine times in ten, but another choice of orbitals often changes a share by 10 to 60% of itself, and typically moves a centre by 0.1 eV, or by 0.3 for an early metal's d and 0.7 for a metal's p."}, "notes": ["Our DFT code projects the states on free atoms' orbitals, made orthogonal by Löwdin's method, and our own script averages over energy, so counts and shares are approximate.", "A shell's centre is the mean energy of the middle 80% of its filled states, over all its element's atoms, and its marks are the means around their 10% and 90% points. Its count includes its share of the bonds, so a formally empty shell has one too.", "In our tests against measurement (in arXiv:1505.05245 and arXiv:2007.11150), r²SCAN put the d states of Zn and Cd 1.6 to 3.2 eV too high.", "Energies are from the Fermi level, and states are counted down to −12 eV, or −17 for La 5d and Zn 3d. A shell may have gaps between its marks, so its centre is a mean and needn't be a level. Weight in a distant band can pull a mark far out, and the centre too.", "Densities of states are of both spins, and are converged to about 5%, except beside narrow peaks and in dips. Those at the Fermi level are averaged over about 0.1 eV, so beside a steep edge they take in its tail.", "The d shell of La is wide enough to take in part of the neighbours' states, so its weight in the filled states and at the Fermi level can be too high.", "The f shell of La is empty in the free atom, so its count is mixed in from other states, and its weight in the filled states and at the Fermi level depends much on the projection."], "caution": "Some of these results are doubtful; see the notes after them.", "structure": {"cell": {"a": 10.168, "c": 15.075}, "sites": [["La", "6c", 0, 0, 0.3257], ["Mg", "9d", 0.5, 0, 0.5], ["Mg", "18f", 0.2942, 0, 0], ["Mg", "18h", 0.1654, 0.8346, 0.4862], ["Zn", "6c", 0, 0, 0.0925]], "relaxed_in": "r²SCAN", "starting_structure": "a calculated one from the Alexandria database"}, "values": {"filled_shells": {"La 5d": {"electrons_per_atom": 3.1, "centre_eV": -1.21, "lower_mark_eV": -3.4, "upper_mark_eV": -0.2}, "La 4f": {"electrons_per_atom": 0.1, "centre_eV": -0.83, "lower_mark_eV": -2.5, "upper_mark_eV": -0.1}, "Zn 3d": {"electrons_per_atom": 10.0, "centre_eV": -7.06, "lower_mark_eV": -7.2, "upper_mark_eV": -6.9}}, "states_at_the_fermi_level_per_eV_per_atom": 0.41, "mean_states_per_eV_per_atom_in_ranges_from_the_fermi_level": {"−1.5 to 0 eV": 0.52, "−0.3 to 0 eV": 0.48, "0 to 0.3 eV": 0.3, "0 to 1.5 eV": 0.51}, "shares_at_the_fermi_level_percent": {"La 5d": 31, "La 4f": 3, "the rest": 67}, "states_at_the_fermi_level_per_eV_per_atom_of_its_element": {"La 5d": 1.19, "La 4f": 0.1, "Zn 3d": 0.003}}, "ground_state": {"method": "r²SCAN", "program": "our DFT code", "energy_above_hull_meV_per_atom": 55, "magnetic_order": "none"}, "notes_on_the_results": {"notes": ["Within 1.5 eV of the Fermi level the density of states, per eV and atom and averaged over about 0.1 eV, is highest (1.20) at the upper end of that range. Within 1.5 eV of the Fermi level it is lowest (0.26) at +0.20 eV.", "The rest of the states lies in shells that aren't named, such as most elements' outer s, or in no orbital, as between the atoms. At the Fermi level it is so large that the named shells are a poor description. Most metals' empty p shells aren't projected on, so their neighbours' counts and shares take in part of that weight."]}, "run_times": {"this_property": ["Our DFT code, r²SCAN single point with density of states (19 atoms, 5×5×5 k-mesh, 9×9×9 k-mesh for the density of states): 29 s on 16 vCPUs (AMD EPYC)."]}}